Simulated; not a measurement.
{"series": "The resistivity of foreign atoms between the sites of Al3V", "what_changes": "the foreign element", "about": "These values are gathered from the members' own records, and the series may have further members that aren't given here. A pair of members is compared in the methods that have both. The methods disagree on it if two put it in opposite orders, each by more than any stated margin, and it's otherwise too close to tell if one is within that margin. Signs are counted likewise. A percentage is null where the mean size is within the margin. Agreement between methods doesn't show that they're right.", "quantities": [{"quantity": "the added resistivity in the dilute limit, in µΩ·cm per at.%, as a mean over directions", "methods_and_checks": ["The cold residual resistivity of a lone relaxed defect, by plane-wave PAW DFT, with no spin–orbit coupling. This method passed its lab check on elemental metals. The main method differed from the measured residual resistivities of 67 solutes and vacancies, in 12 elemental metals, by 30% on average, where our limit for passing is 35%. The 6 vacancies were off by a factor of 1.6 on average (5 too high), and the 12 solutes in cobalt by a factor of 1.6 on average (11 too low). The worst was a magnetic solute, too low by a factor of 4.9 in r²SCAN, but within a quarter in three other functionals. The main method differed from 6 less certain values, among them Ru's only two, by a factor of 2.3 on average. We found no measurement for Rh, Ir or a compound."], "members": [{"member": "C", "note": "Its final runs have a smearing of 0.03 eV, in place of our usual 0.1, unless this note says otherwise. Defects add very much in this crystal, as they do in semimetals. The value is only the slope at vanishing concentration, with the pure, cold crystal's Fermi level. A whole at.% would shift and blur the bands, and may add far less, as it may at room temperature. The small cell's value is 48% higher, so the large one's may not have converged. In r²SCAN, PBEsol and LAK the program warns that the defect's disturbance fills the supercell. In LAK the sum over the host's states may be over 5% off, by the program's own estimate.", "r²SCAN": 122.0, "PBEsol": 86.5, "RPBE": 96.9, "LAK": 142.0}, {"member": "N", "note": "Its final runs have a smearing of 0.03 eV, in place of our usual 0.1, unless this note says otherwise. Defects add very much in this crystal, as they do in semimetals. The value is only the slope at vanishing concentration, with the pure, cold crystal's Fermi level. A whole at.% would shift and blur the bands, and may add far less, as it may at room temperature. The small cell's value is 28% higher, so the large one's may not have converged. In r²SCAN, PBEsol and LAK the program warns that the defect's disturbance fills the supercell.", "r²SCAN": 564.0, "PBEsol": 338.0, "RPBE": 401.0, "LAK": 691.0}, {"member": "O", "note": "Its final runs have a smearing of 0.03 eV, in place of our usual 0.1, unless this note says otherwise. Defects add very much in this crystal, as they do in semimetals. The value is only the slope at vanishing concentration, with the pure, cold crystal's Fermi level. A whole at.% would shift and blur the bands, and may add far less, as it may at room temperature.", "r²SCAN": 37.4, "PBEsol": 34.0, "RPBE": 35.9, "LAK": 42.4}, {"member": "Cl", "note": "Its final runs have a smearing of 0.03 eV, in place of our usual 0.1, unless this note says otherwise. Defects add very much in this crystal, as they do in semimetals. The value is only the slope at vanishing concentration, with the pure, cold crystal's Fermi level. A whole at.% would shift and blur the bands, and may add far less, as it may at room temperature. A host atom has moved 0.72 Å from its site, so the name says only how the defect began, and the method is less reliable for it. In LAK the program warns that the defect's disturbance fills the supercell.", "r²SCAN": 207.0, "PBEsol": 184.0, "RPBE": 178.0, "LAK": 193.0}], "agreement": {"margin": 0.1, "all methods": {"on_each_member's_sign": {"agree": 4, "disagree": 0}, "on_each_pair's_order": {"agree": 6, "disagree": 0}}, "PBEsol against r²SCAN": {"on_each_member's_sign": {"agree": 4, "disagree": 0}, "on_each_pair's_order": {"agree": 6, "disagree": 0}, "mean_difference": -72.0, "mean_absolute_difference_as_percent_of_the_mean_size": 30.9, "mean_absolute_difference_in_changes_between_members_as_percent_of_their_mean_size": 40.9}, "RPBE against r²SCAN": {"on_each_member's_sign": {"agree": 4, "disagree": 0}, "on_each_pair's_order": {"agree": 6, "disagree": 0}, "mean_difference": -54.6, "mean_absolute_difference_as_percent_of_the_mean_size": 23.5, "mean_absolute_difference_in_changes_between_members_as_percent_of_their_mean_size": 29.3}, "LAK against r²SCAN": {"on_each_member's_sign": {"agree": 4, "disagree": 0}, "on_each_pair's_order": {"agree": 6, "disagree": 0}, "mean_difference": 34.5, "mean_absolute_difference_as_percent_of_the_mean_size": 17.8, "mean_absolute_difference_in_changes_between_members_as_percent_of_their_mean_size": 26.3}}}]}